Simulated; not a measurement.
{"step": "Al(C2H5)2Cl* → Al(C2H5)Cl* + C2H5*", "face": "Al₃Ta(110)", "about": "Part of a network of reactions for the thermal atomic layer deposition of Al3Ta on itself. The slab was cut from the crystal at rev-vdW-DF2's lattice (a = 3.846, c = 8.550 Å), and is 8.1 Å thick, with its lowest 57% of atoms held and Al outermost. In rev-vdW-DF2 it had the lowest surface energy of 23 endings of 9 low-index faces that aren't polar, each in its smallest cell, at chemical potentials midway between those of the film's equilibria with its two neighbouring solids. In rev-vdW-DF2's tests of this slab with Cl, CO and an adatom, a finer k-mesh than the energies' moved an energy of adsorption by up to 0.01 eV (0.7%), a wider cell (where the site was the same) by 0.01 eV (0.6%), and more held layers by 0.04 eV (2.3%), where the percentages are of those energies' mean size.", "method": "Plane-wave PAW DFT in our DFT code. rev-vdW-DF2 made the structures and vibrations, from starts that learned potentials proposed, and r²SCAN+rVV10, optB88-vdW and RPBE are single points on those structures. optB88-vdW is close kin to rev-vdW-DF2, so their agreement shows little, and RPBE has no dispersion, so it binds large fragments too weakly. A star marks what is adsorbed. Each fragment is alone in its cell on a clean face, where a film that grows is crowded and rough. Energies are electronic, with no zero-point energy unless they say so. The slab is Al66Ta18, with its lowest 48 atoms held, in a cell of 1.40 nm² by 25 Å, with a dipole correction. Its k-mesh is 2×2 shifted for structures and 3×3 for energies, which are extrapolated from a Gaussian smearing of 0.2 eV. Each energy had a search for lower electronic states. rev-vdW-DF2's also tested for a magnet, and the other methods have spin only where it found one. Wavenumbers are with the slab held still, so by the reduced mass the stretch of a bond to one of its atoms is too low, by up to about half where that atom is much the lighter. Reactants and products are each at their lowest found, and apart, from runs that aren't among those timed here. Free molecules and solids were relaxed in rev-vdW-DF2 too, in cells and meshes of their own, and each method has one cutoff for them and the slab. Atoms count as bonded within 1.22 times the sum of their covalent radii plus 0.1 Å, and hollows of different stacking aren't told apart.", "search": "The learned potential PET-MAD began 18 scans and 40 guesses with the bonds half made, and refined the lowest, which it also tried at 24 other places. Another learned potential climbed from 32 copies of the lowest tops. DFT tried 2 of the lowest paths, and a lower one may exist. Moves between sites and conformers are taken to be faster than the step. One calculator jumped between all these structures, which is the likely cause of any warning on its trajectory's energy.", "known_errors": ["Against 15 barriers of small molecules on Ru, Rh, Ir and NiAl, derived from measurements (three are those of functionals that match molecular beams, one of them RPBE), the mean absolute error was 0.41 eV (46% of the mean size) in rev-vdW-DF2, 0.50 (55%) in r²SCAN+rVV10, 0.35 (39%) in optB88-vdW and 0.16 (18%) in RPBE. On average rev-vdW-DF2 put the 7 from the gas 0.56 eV (77%) too low, the 5 splittings on the surface 0.29 eV (31%) too low and the 3 recombinations 0.28 eV (22%) too high. In rev-vdW-DF2, 29 differences between them of over 0.2 eV (0.87 on average) were 58% off, and 86% had the right sign. So rev-vdW-DF2 missed our pass mark (0.2 eV and 25%, with differences under 50% off and 85% right in sign). RPBE met it. Trends between faces are barely tested. No measured case had a halogen, a precursor or a large ligand, or was on Mo or a silicide.", "In all 26 whole reactions that were checked against tabulated enthalpies (of metal halides, carbonyls and RuO₄), all four methods put the way from the gaseous precursor to the film too far uphill, by a mean 1.6 to 1.9 eV a molecule (47% to 57% of the mean size). Their spread doesn't show this error, and how it's shared among the steps is unknown.", "A random 162 steps were searched again on PET-MAD alone, about three times as hard and from another seed. In rev-vdW-DF2 its top was over 0.1 eV lower (about 14% of a typical barrier) in 24, and that much higher in 11. Only 10 of the lower ones were converged saddles that lead to the products, and those were at most 0.5 eV lower.", "As a test of the program alone, VASP made r²SCAN+rVV10 single points on the same structures for 1099 steps of smaller fragments without spin. Its barriers differed from our DFT code's by a mean 0.004 eV (0.6% of their mean size), and by at most 0.03."], "outcome": "In DFT a rough band between a minimum of the reactants and one of the products showed no saddle above both, so the top is the highest minimum on it.", "top_above_the_reactants_eV": {"rev-vdW-DF2": 0.03, "r²SCAN+rVV10": 0.03, "optB88-vdW": 0.03, "RPBE": 0.04, "range": "0.01 eV, of values near zero (0.00 eV without RPBE)"}, "top_above_the_free_molecule_eV": {"rev-vdW-DF2": -1.67, "r²SCAN+rVV10": -1.82, "optB88-vdW": -1.66, "RPBE": -0.48, "range": "1.34 eV, 95% of their mean size (0.16 eV without RPBE)", "signs": "agree"}, "reaction_energy_eV": {"rev-vdW-DF2": 0.24, "r²SCAN+rVV10": 0.34, "optB88-vdW": 0.22, "RPBE": 0.0, "range": "0.34 eV, 170% of their mean size (0.12 eV without RPBE)", "signs": "too near zero to tell"}, "rates": {"about": "By transition-state theory, at kT/h over the highest in free energy of the top and the two sides, with no tunnelling, diffusion or count of equivalent paths. Where two fragments meet, a constant is per site, and is to be multiplied by both coverages. The adsorbate's atoms vibrate harmonically on a rigid slab, with imaginary modes and those under 50 cm⁻¹ raised to that, which understates the entropy of what is loosely bound.", "°C": [200, 300, 400], "forward": {"rev-vdW-DF2_zero_point_change_to_the_top_eV": 0.0, "rev-vdW-DF2_prefactor_over_the_top_at_300_°C_per_s": "1.2e+13", "log10_rate_constant_per_s": {"rev-vdW-DF2": [11.6, 12.1, 12.5], "r²SCAN+rVV10": [10.5, 11.2, 11.7], "optB88-vdW": [11.8, 12.3, 12.6], "RPBE": [12.6, 12.7, 12.9], "range": [2.1, 1.5, 1.2], "range_without_RPBE": [1.3, 1.1, 0.9]}}, "backward": {"rev-vdW-DF2_zero_point_change_to_the_top_eV": 0.01, "rev-vdW-DF2_prefactor_over_the_top_at_300_°C_per_s": "1.2e+12", "log10_rate_constant_per_s": {"rev-vdW-DF2": [13.0, 13.1, 13.1], "r²SCAN+rVV10": [13.0, 13.1, 13.1], "optB88-vdW": [13.0, 13.1, 13.1], "RPBE": [11.5, 11.7, 11.8], "range": [1.5, 1.4, 1.3], "range_without_RPBE": [0.0, 0.0, 0.0]}}, "from_the_gas": {"about": "Of an ideal gas that is trapped at every collision, and then either leaves or takes this step, on 15 sites a nm².", "collisions_per_site_and_s_at_10_Pa": [7400.0, 6700.0, 6200.0], "log10_chance_per_collision": {"rev-vdW-DF2": [0.0, 0.0, 0.0], "r²SCAN+rVV10": [0.0, 0.0, 0.0], "optB88-vdW": [0.0, 0.0, 0.0], "RPBE": [-0.7, -1.2, -1.7], "range": [0.7, 1.2, 1.7], "range_without_RPBE": [0.0, 0.0, 0.0]}}}, "in_rev-vdW-DF2": {"apart": {"Al(C2H5)2Cl*": "Al to 3 Al and 1 Ta; C to 1 Al; Cl to 1 Al", "Al(C2H5)Cl*": "Al to 4 Al and 1 Ta; Cl to 1 Al", "C2H5*": "C to 1 Al"}, "along_the_path": {"before": {"eV_against_the_top_on_the_structures_mesh": 0.0, "parting_Al1–C9_Å": 2.5, "bonded": "Al to 4 Al and 1 Ta; C to 1 Al; Cl to 1 Al"}, "top": {"eV_against_the_top_on_the_structures_mesh": 0.0, "parting_Al1–C9_Å": 2.5, "bonded": "Al to 4 Al and 1 Ta; C to 1 Al; Cl to 1 Al"}, "after": {"eV_against_the_top_on_the_structures_mesh": 0.0, "parting_Al1–C9_Å": 2.89, "bonded": "Al to 4 Al and 1 Ta; C to 1 Al; Cl to 1 Al"}}, "at_the_top": {"bonds_to_the_slab_Å": {"Al1–Ta(s)": [2.75], "Al1–Al(s)": [2.77, 2.98, 3.0, 3.1], "C9–Al(s)": [2.11], "Cl16–Al(s)": [2.39]}, "own_bonds_Å": {"Al1–C2": 2.0, "C2–C5": 1.53, "Al1–C9": 2.5, "C9–C12": 1.53, "Al1–Cl16": 2.4}, "bader_charge_e": -0.96, "bader_charges_e": {"Al1": 1.44, "C2": -0.64, "C5": 0.02, "C9": -0.75, "C12": 0.03, "Cl16": -0.88}, "work_function_eV": {"clean": 4.01, "with_it": 4.04}, "d_band_centre_of_the_bonded_atoms_when_clean_eV": 0.47, "largest_move_of_a_slab_atom_Å": 0.24, "wavenumbers_cm-1": "53 57 70 91 98 108 119 131 174 177 193 201 219 251 267 304 387 524 550 591 868 905 934 939 975 999 1164 1172 1191 1217 1355 1361 1384 1395 1425 1433 1442 1449 2886 2892 2901 2909 2915 2930 2956 2967 2971 2975", "structure_Å": "Al1 0.00 0.00 1.52; C2 1.26 -0.11 3.06; H3 1.35 -1.20 3.23; H4 0.71 0.26 3.95; C5 2.66 0.50 3.01; H6 3.23 0.12 2.14; H7 2.63 1.60 2.92; H8 3.25 0.26 3.91; C9 -1.30 1.96 2.35; H10 -1.25 1.06 2.99; H11 -2.37 2.24 2.47; C12 -0.40 3.05 2.93; H13 0.67 2.83 2.78; H14 -0.59 4.02 2.44; H15 -0.56 3.19 4.01; Cl16 -1.52 -1.65 2.39; Ta(s) 0.07 -0.12 -1.23; Al(s) 1.43 -2.26 -0.05; Al(s) -1.35 2.05 0.24; Al(s) -1.36 -2.27 0.09; Al(s) 1.45 2.05 -0.09"}}, "notes": ["No barrier was sought between the gas and its adsorbed state.", "In rev-vdW-DF2, r²SCAN+rVV10, optB88-vdW the top lies below the reactants or the products, so the barrier is only the rise to the higher of those."], "run_times": ["a search for a fragment's poses with the learned potential PET-MAD (100 atoms): 1,201 s on 16 vCPUs (Intel Xeon).", "a search for a step's saddles with the learned potential PET-MAD (100 atoms): 1,752 s on 16 vCPUs (Intel Xeon).", "rev-vdW-DF2 search for a saddle and its ends in our DFT code, with the learned potential PET-MAD choosing the steps (100 atoms): 751 s on 16 vCPUs (AMD EPYC).", "rev-vdW-DF2 relaxation of a slab in our DFT code (84 atoms): 35 s on 16 vCPUs (AMD EPYC).", "rev-vdW-DF2 single point on a slab in our DFT code, with a search for lower electronic states, 3 runs (84 to 100 atoms): 18 to 276 s each on 16 vCPUs (AMD EPYC).", "r²SCAN+rVV10 single point on a slab in our DFT code, with a search for lower electronic states, 2 runs (84 to 100 atoms): 126 to 153 s each on 16 vCPUs (AMD EPYC).", "optB88-vdW single point on a slab in our DFT code, with a search for lower electronic states, 2 runs (84 to 100 atoms): 29 to 86 s each on 16 vCPUs (AMD EPYC, Intel Xeon).", "RPBE single point on a slab in our DFT code, with a search for lower electronic states, 2 runs (84 to 100 atoms): 28 to 62 s each on 16 vCPUs (AMD EPYC, Intel Xeon).", "searches for saddles and their ends with a learned potential, and not DFT (100 atoms): 23 s on one shared H100.", "rev-vdW-DF2 force constants of an adsorbate by finite differences in our DFT code, 3 runs (100 atoms): 471 to 730 s each on 16 vCPUs (AMD EPYC)."]}